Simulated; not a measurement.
{"series": "Ions by the loss of Me from SiMe2Fₙ, in the gas", "what_changes": "the number of F ligands, n", "about": "These values are gathered from the members' own records, and the series may have further members that aren't given here. A pair of members is compared in the methods that have both. The methods disagree on it if two put it in opposite orders, each by more than any stated margin, and it's otherwise too close to tell if one is within that margin. Signs are counted likewise. A percentage is null where the mean size is within the margin. Agreement between methods doesn't show that they're right.", "quantities": [{"quantity": "the threshold at 0 K of dissociative attachment, with the electron on what is lost, in eV", "methods_and_checks": ["A threshold is the least energy that an electron has to bring for the parts at rest, with no barrier or resonance calculated, and a negative one means that the step gives out energy. Single points in PySCF, in a triple-zeta basis with diffuse functions (quadruple zeta for CCSD(T)), on ωB97X-D3(BJ) structures, with a shared spin–orbit shift and, unless the value is vertical, zero-point energy. A member may never have been made. Each ion has the lowest form that any start reached. Other isomers weren't searched for, and may lie lower. Thresholds of attachment aren't checked against measurements."], "members": [{"member": "e⁻ + SiMe2 → SiMe + CH3⁻", "ωB97M-V": 3.17, "PBE0-D3(BJ)": 3.13, "r²SCAN-D4": 3.04, "B2GP-PLYP-D3(BJ)": 3.11, "CCSD(T)": 3.08}, {"member": "e⁻ + SiMe2F → SiMeF + CH3⁻", "ωB97M-V": 2.16, "PBE0-D3(BJ)": 2.57, "r²SCAN-D4": 2.61, "B2GP-PLYP-D3(BJ)": 2.4, "CCSD(T)": 2.25}, {"member": "e⁻ + SiMe2F2 → SiMeF2 + CH3⁻", "ωB97M-V": 4.2, "PBE0-D3(BJ)": 4.11, "r²SCAN-D4": 4.0, "B2GP-PLYP-D3(BJ)": 4.14, "CCSD(T)": 4.13}], "agreement": {"margin": 0.05, "all methods": {"on_each_member's_sign": {"agree": 3, "disagree": 0}, "on_each_pair's_order": {"agree": 3, "disagree": 0}}, "PBE0-D3(BJ) against ωB97M-V": {"on_each_member's_sign": {"agree": 3, "disagree": 0}, "on_each_pair's_order": {"agree": 3, "disagree": 0}, "mean_difference": 0.0933, "mean_absolute_difference_as_percent_of_the_mean_size": 5.7, "mean_absolute_difference_in_changes_between_members_as_percent_of_their_mean_size": 24.5}, "r²SCAN-D4 against ωB97M-V": {"on_each_member's_sign": {"agree": 3, "disagree": 0}, "on_each_pair's_order": {"agree": 3, "disagree": 0}, "mean_difference": 0.04, "mean_absolute_difference_as_percent_of_the_mean_size": 8.2, "mean_absolute_difference_in_changes_between_members_as_percent_of_their_mean_size": 31.9}, "B2GP-PLYP-D3(BJ) against ωB97M-V": {"on_each_member's_sign": {"agree": 3, "disagree": 0}, "on_each_pair's_order": {"agree": 3, "disagree": 0}, "mean_difference": 0.04, "mean_absolute_difference_as_percent_of_the_mean_size": 3.8, "mean_absolute_difference_in_changes_between_members_as_percent_of_their_mean_size": 14.7}, "CCSD(T) against ωB97M-V": {"on_each_member's_sign": {"agree": 3, "disagree": 0}, "on_each_pair's_order": {"agree": 3, "disagree": 0}, "mean_difference": -0.0233, "mean_absolute_difference_as_percent_of_the_mean_size": 2.6, "mean_absolute_difference_in_changes_between_members_as_percent_of_their_mean_size": 8.8}}}, {"quantity": "the threshold at 0 K of dissociative ionisation, in eV", "methods_and_checks": ["A threshold is the least energy that an electron has to bring for the parts at rest, with no barrier or resonance calculated, and a negative one means that the step gives out energy. Single points in PySCF, in a triple-zeta basis with diffuse functions (quadruple zeta for CCSD(T)), on ωB97X-D3(BJ) structures, with a shared spin–orbit shift and, unless the value is vertical, zero-point energy. A member may never have been made. Each ion has the lowest form that any start reached. Other isomers weren't searched for, and may lie lower. The check that follows covers only the members that are marked as within it. On 16 measured thresholds of dissociative ionisation (of halomethanes, three hydrides and three carbonyls), ωB97M-V is off by a mean of 0.25 eV (2.1%), which passes the limit of 3% that was set beforehand, as do its trends."], "members": [{"member": "e⁻ + SiMe2 → SiMe⁺ + CH3 + 2 e⁻", "ωB97M-V": 10.01, "PBE0-D3(BJ)": 10.15, "r²SCAN-D4": 10.08, "B2GP-PLYP-D3(BJ)": 10.01, "CCSD(T)": 10.15}, {"member": "e⁻ + SiMe2F → SiMeF⁺ + CH3 + 2 e⁻", "ωB97M-V": 11.01, "PBE0-D3(BJ)": 11.13, "r²SCAN-D4": 11.01, "B2GP-PLYP-D3(BJ)": 11.04, "CCSD(T)": 11.16}, {"member": "e⁻ + SiMe2F2 → SiMeF2⁺ + CH3 + 2 e⁻", "ωB97M-V": 11.78, "PBE0-D3(BJ)": 11.78, "r²SCAN-D4": 11.65, "B2GP-PLYP-D3(BJ)": 11.73, "CCSD(T)": 11.84}], "agreement": {"margin": 0.05, "all methods": {"on_each_member's_sign": {"agree": 3, "disagree": 0}, "on_each_pair's_order": {"agree": 3, "disagree": 0}}, "PBE0-D3(BJ) against ωB97M-V": {"on_each_member's_sign": {"agree": 3, "disagree": 0}, "on_each_pair's_order": {"agree": 3, "disagree": 0}, "mean_difference": 0.0867, "mean_absolute_difference_as_percent_of_the_mean_size": 0.8, "mean_absolute_difference_in_changes_between_members_as_percent_of_their_mean_size": 7.9}, "r²SCAN-D4 against ωB97M-V": {"on_each_member's_sign": {"agree": 3, "disagree": 0}, "on_each_pair's_order": {"agree": 3, "disagree": 0}, "mean_difference": -0.02, "mean_absolute_difference_as_percent_of_the_mean_size": 0.6, "mean_absolute_difference_in_changes_between_members_as_percent_of_their_mean_size": 11.3}, "B2GP-PLYP-D3(BJ) against ωB97M-V": {"on_each_member's_sign": {"agree": 3, "disagree": 0}, "on_each_pair's_order": {"agree": 3, "disagree": 0}, "mean_difference": -0.00667, "mean_absolute_difference_as_percent_of_the_mean_size": 0.2, "mean_absolute_difference_in_changes_between_members_as_percent_of_their_mean_size": 4.5}, "CCSD(T) against ωB97M-V": {"on_each_member's_sign": {"agree": 3, "disagree": 0}, "on_each_pair's_order": {"agree": 3, "disagree": 0}, "mean_difference": 0.117, "mean_absolute_difference_as_percent_of_the_mean_size": 1.1, "mean_absolute_difference_in_changes_between_members_as_percent_of_their_mean_size": 5.1}}}, {"quantity": "the threshold at 0 K of dissociative attachment, with the electron on what remains, in eV", "methods_and_checks": ["A threshold is the least energy that an electron has to bring for the parts at rest, with no barrier or resonance calculated, and a negative one means that the step gives out energy. Single points in PySCF, in a triple-zeta basis with diffuse functions (quadruple zeta for CCSD(T)), on ωB97X-D3(BJ) structures, with a shared spin–orbit shift and, unless the value is vertical, zero-point energy. A member may never have been made. Each ion has the lowest form that any start reached. Other isomers weren't searched for, and may lie lower. Thresholds of attachment aren't checked against measurements."], "members": [{"member": "e⁻ + SiMe2 → SiMe⁻ + CH3", "ωB97M-V": 2.52, "PBE0-D3(BJ)": 2.16, "r²SCAN-D4": 1.91, "B2GP-PLYP-D3(BJ)": 2.31, "CCSD(T)": 2.3}, {"member": "e⁻ + SiMe2F → SiMeF⁻ + CH3", "ωB97M-V": 1.95, "PBE0-D3(BJ)": 1.99, "r²SCAN-D4": 1.89, "B2GP-PLYP-D3(BJ)": 2.0, "CCSD(T)": 1.94}, {"member": "e⁻ + SiMe2F2 → SiMeF2⁻ + CH3", "ωB97M-V": 2.54, "PBE0-D3(BJ)": 2.56, "r²SCAN-D4": 2.48, "B2GP-PLYP-D3(BJ)": 2.58, "CCSD(T)": 2.57}], "agreement": {"margin": 0.05, "all methods": {"on_each_member's_sign": {"agree": 3, "disagree": 0}, "on_each_pair's_order": {"agree": 1, "disagree": 0, "too_close_to_tell": 2}}, "PBE0-D3(BJ) against ωB97M-V": {"on_each_member's_sign": {"agree": 3, "disagree": 0}, "on_each_pair's_order": {"agree": 2, "disagree": 0, "too_close_to_tell": 1}, "mean_difference": -0.1, "mean_absolute_difference_as_percent_of_the_mean_size": 6.0, "mean_absolute_difference_in_changes_between_members_as_percent_of_their_mean_size": 67.8}, "r²SCAN-D4 against ωB97M-V": {"on_each_member's_sign": {"agree": 3, "disagree": 0}, "on_each_pair's_order": {"agree": 1, "disagree": 0, "too_close_to_tell": 2}, "mean_difference": -0.243, "mean_absolute_difference_as_percent_of_the_mean_size": 10.4, "mean_absolute_difference_in_changes_between_members_as_percent_of_their_mean_size": 93.2}, "B2GP-PLYP-D3(BJ) against ωB97M-V": {"on_each_member's_sign": {"agree": 3, "disagree": 0}, "on_each_pair's_order": {"agree": 2, "disagree": 0, "too_close_to_tell": 1}, "mean_difference": -0.04, "mean_absolute_difference_as_percent_of_the_mean_size": 4.3, "mean_absolute_difference_in_changes_between_members_as_percent_of_their_mean_size": 44.1}, "CCSD(T) against ωB97M-V": {"on_each_member's_sign": {"agree": 3, "disagree": 0}, "on_each_pair's_order": {"agree": 2, "disagree": 0, "too_close_to_tell": 1}, "mean_difference": -0.0667, "mean_absolute_difference_as_percent_of_the_mean_size": 3.7, "mean_absolute_difference_in_changes_between_members_as_percent_of_their_mean_size": 42.4}}}]}